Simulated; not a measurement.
{"material": "amorphous Si₅₂Y₃₇Al₁₁ oxide", "nominal_atomic_percent": {"Al": 3.99, "O": 63.77, "Si": 18.84, "Y": 13.41}, "how_its_cells_were_made": "The learned potential PET-MAD-S 1.6 cooled 6 melts of about 101 atoms (starting temperature 3800 to 4400 K) at 84 to 97 K/ps, with its pressure corrected to DFT's, to 45% of their starting temperature, and then to 300 K in a few ps. VASP, in r²SCAN+rVV10 without spin, then relaxed each glass's atoms and volume at 0 K. Springs kept the hot anions from pairing. So fast a quench leaves more disorder than a real glass has, and the composition may really crystallise or unmix.", "cell": "Number 1 of 6. One cell's values scatter about the glass's.", "atoms_in_the_cell": {"Al": 4, "O": 65, "Si": 19, "Y": 14}, "structure": {"method": "A learned potential's quench, last relaxed in r²SCAN+rVV10 by our DFT code.", "cubic_cell_side_angstrom": 11.102, "positions_angstrom": {"Al": [[3.12, 4.45, 10.68], [3.41, 8.28, 5.22], [3.37, 7.08, 1.49], [8.31, 9.3, 3.37]], "O": [[5.73, 1.19, 5.27], [4.3, 10.48, 8.43], [1.13, 3.79, 2.38], [8.26, 0.8, 0.99], [7.62, 8.24, 4.84], [9.64, 9.62, 0.18], [3.37, 6.7, 4.48], [5.01, 6.91, 2.08], [10.52, 9.69, 5.51], [9.34, 3.08, 1.94], [7.43, 2.92, 6.11], [3.53, 8.35, 6.97], [9.35, 3.75, 7.75], [5.38, 1.59, 10.76], [7.95, 5.56, 6.52], [5.28, 2.19, 7.68], [0.79, 7.9, 10.29], [6.97, 3.2, 1.06], [4.85, 4.16, 11.1], [11.07, 2.39, 9.07], [7.52, 6.08, 2.74], [3.32, 8.69, 0.89], [5.19, 0.18, 2.98], [9.69, 8.1, 8.93], [9.76, 6.64, 11.05], [4.56, 7.92, 9.13], [9.72, 8.16, 3.24], [0.23, 5.88, 8.82], [7.59, 10.69, 4.28], [4.46, 2.45, 1.98], [9.42, 10.81, 8.28], [9.67, 10.53, 2.66], [1.16, 9.69, 1.74], [1.71, 8.85, 4.96], [0.56, 0.51, 7.39], [2.26, 5.77, 6.72], [9.65, 4.34, 5.26], [2.21, 3.04, 10.94], [2.56, 2.09, 8.32], [7.19, 10.4, 9.64], [1.71, 6.56, 2.19], [5.7, 4.96, 7.91], [9.59, 3.87, 10.47], [2.6, 1.03, 3.45], [3.3, 0.21, 1.1], [1.98, 10.41, 10.31], [7.44, 0.64, 7.21], [10.41, 5.73, 2.52], [3.34, 3.99, 5.18], [1.19, 5.17, 4.45], [3.2, 6.15, 0.03], [7.09, 6.92, 8.67], [10.78, 7.08, 5.76], [4.95, 8.91, 4.69], [11.04, 1.24, 4.62], [3.29, 5.02, 9.01], [7.25, 1.88, 3.23], [0.95, 3.09, 6.63], [5.86, 6.84, 6.11], [8.37, 1.83, 9.31], [6.94, 6.7, 0.33], [7.24, 8.65, 2.05], [6.1, 9.14, 7.05], [10.89, 0.77, 0.65], [0.93, 8.58, 7.54]], "Si": [[6.37, 1.74, 6.64], [8.51, 4.04, 6.35], [6.44, 0.65, 3.91], [3.89, 0.98, 2.43], [6.18, 8.38, 5.59], [0.85, 5.32, 2.82], [4.69, 9.04, 7.92], [2.69, 5.47, 5.17], [2.4, 9.97, 0.72], [0.43, 8.5, 6.01], [1.04, 1.97, 7.83], [9.52, 2.95, 9.17], [5.4, 2.79, 0.66], [8.02, 2.17, 1.84], [8.0, 0.31, 8.75], [9.62, 10.98, 1.1], [6.63, 6.13, 7.34], [6.58, 7.16, 1.91], [10.62, 7.03, 9.7]], "Y": [[5.36, 6.04, 9.93], [3.67, 0.83, 9.76], [7.93, 8.46, 10.18], [8.62, 5.04, 1.08], [9.67, 0.4, 6.14], [9.01, 6.49, 4.38], [3.83, 3.75, 7.38], [0.23, 2.8, 0.53], [0.11, 5.16, 6.79], [1.48, 2.7, 4.38], [10.91, 7.92, 1.47], [0.12, 9.92, 9.14], [0.64, 10.54, 3.7], [2.42, 7.11, 8.71]]}}, "density": {"method": "The volume that VASP's r²SCAN+rVV10 gave after the learned potential's quench.", "known_error": "It was 4% from the measured density (root mean square) in 45 oxide glasses and dense films.", "g_per_cm3": 3.55}, "thermal_conductivity": {"method": "Calculated by the harmonic theory of Allen and Feldman, in r²SCAN+rVV10 without spin, by our plane-wave PAW DFT code. That relaxed the cell's atoms again at its volume, to 0.003 eV/Å, and found its force constants by perturbation theory, at 500 eV and Γ. They were interpolated to 4×4×4 wavevectors, with the long-ranged forces of the Born charges. A mode's diffusivity sums its couplings to the others by the heat flux, and we gave that sum's delta function a Gaussian's standard deviation of 1.3 meV, which is four spacings of the lower half of the modes. The modes have Bose–Einstein statistics, and the structure is frozen at every temperature. Anharmonicity, the long free paths of sound waves, any electrons' heat and a film's interfaces are left out.", "known_error": "It usually reads low, and it failed its check on films. For about 55 bulk oxide glasses at room temperature, it gave a median 0.8 of the measured value, and 0.65 to 1.1 for eight in ten. About a quarter of those were measured as diffusivities, which we multiplied by our own heat capacities. For 19 oxide and nitride films the median was 0.8 too, but that range was 0.5 to 1.6, and it predicted the changes between one laboratory's films no better than assuming none. In–Zn and In–Ga–Zn oxides read 0.45 to 0.75, and no oxide of Hf or Zr could be checked. Other temperatures are nearly unchecked, and the cold values can be much lower still, as Si₃N₄'s was at 100 K.", "at_300_k_w_per_m_k": 0.711, "along_x_y_and_z_at_300_k_w_per_m_k": [0.699, 0.751, 0.682], "by_temperature_w_per_m_k": {"100 K": 0.388, "150 K": 0.517, "200 K": 0.604, "250 K": 0.666, "300 K": 0.711, "400 K": 0.771, "500 K": 0.808, "600 K": 0.832}}, "dielectric_response": {"method": "Perturbation theory in r²SCAN+rVV10 by our DFT code, on a shifted 2×2×2 mesh, with the ions' part from the harmonic modes at Γ. One soft mode can dominate that part in a cell.", "known_error": "These weren't themselves checked against measurements. In 356 oxide cells both constants were a median 2% above those of a method in VASP, whose static constant erred by about 25% against measured oxides. That one was 1.6 to 1.8 times too high for five of nine films with much La or Zr, and only 0.4 to 0.6 of the four highest measured constants, those of Nb₂O₅, SrTa₂O₆, LaLuO₃ and a bismuth borate.", "electronic_dielectric_constant": 2.87, "static_dielectric_constant": 8.49, "mean_born_charges_e": {"Al": 2.76, "O": -1.87, "Si": 3.19, "Y": 3.57}}, "run_times": ["r²SCAN+rVV10 relaxation, perturbation theory with a field and Allen–Feldman sums in our DFT code (102 atoms): 523 s on 16 vCPUs (AMD EPYC)."]}